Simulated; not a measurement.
{"formula": "RbBH4", "space_group": "F-43m", "property": "relaxed structure and ground state", "method": {"name": "PBE0", "program": "dft", "in_general": "The crystal is relaxed with density functional theory in a plane-wave PAW code, using PBE0, a hybrid functional with a quarter of exact exchange, with spin. DFT starts from a learned potential's guess (PET-MAD or PET-OMat) where that lies near the starting structure, and from the starting structure too where the guess goes far. A few collinear magnetic orders are tried wherever a moment survives, and the relaxation keeps the starting symmetry unless such an order lowers it. All this is at 0 K, for perfectly ordered crystals, without zero-point energy, spin–orbit coupling, a Hubbard U or long-range dispersion forces. Here r²SCAN relaxes each crystal first and searches its magnetic orders. PBE0 then relaxes it again on a coarser k-mesh, and its energy is corrected to the usual mesh by the change that r²SCAN shows between the two. In HSE06, where we tested it, that leaves an error of about 2 meV per atom in an insulator, and up to 20 in a metal. Where both functionals give a crystal no moments and a gap of over 0.15 eV, and r²SCAN shows that the coarser mesh displaces its structure, that is corrected in the same way.", "caveats": ["At room temperature it is cubic, with its BH₄ ions oriented at random. This is an ordered cubic model, in which they all have the same orientation."]}, "values": {"volume_Å3_per_atom": 14.2, "density_g_per_cm3": 1.95, "formation_energy_eV_per_atom": -0.423, "band_gap_eV": 8.12, "least_direct_gap_eV": 8.23, "magnetic_order": "none"}, "structure": {"cell": {"a": 6.986}, "sites": [["Rb", "4a", 0, 0, 0], ["B", "4b", 0.5, 0.5, 0.5], ["H", "16e", 0.3987, 0.3987, 0.3987]], "relaxed_in": "PBE0", "starting_structure": "a calculated one from the Materials Project", "before_relaxation": {"space_group": "F-43m", "cell": {"a": 6.906}, "sites": [["Rb", "4a", 0, 0, 0], ["B", "4b", 0.5, 0.5, 0.5], ["H", "16e", 0.3976, 0.3976, 0.3976]]}}, "notes_on_the_results": {"notes": ["Relaxed RbBH₄: space group F-43m, 6 atoms in the primitive cell, 14.20 Å³ per atom, 1.95 g/cm³", "Neighbours: Rb has 12 H at 2.96 Å. B has 4 H at 1.23 Å. H has 1 B at 1.23 Å and 3 Rb at 2.96 Å.", "Formation energy: −0.423 eV per atom, from bcc Rb (space group Im-3m), α-rhombohedral B (space group R-3m) and H₂ molecules.", "Magnetism: no moments.", "r²SCAN had relaxed the crystal to 13.88 Å³ per atom.", "Band gap (PBE0): 8.12 eV, indirect, from Γ to X. The least direct gap is 8.23 eV, at X. On this structure r²SCAN's gap is 6.52 eV, and its least direct gap is 6.62 eV."]}, "run_times": {"this_calculation": ["The learned potential PET-MAD, first guess at the structure, which DFT may not use (6 atoms): 17 s on 4 vCPUs (Intel Xeon).", "r²SCAN single point, 4 runs (6 atoms): from 4 s (4×4×4 k-mesh) to 8 s (5×5×5 k-mesh, spin-polarised) on 4 vCPUs (Intel Xeon), summing to 26 s.", "r²SCAN relaxation (6 atoms, 5×5×5 k-mesh, 4 steps): 6 s on 4 vCPUs (Intel Xeon).", "PBE0 relaxation (6 atoms, 4×4×4 k-mesh, 5 steps): 9 s on 16 vCPUs (AMD EPYC).", "r²SCAN single point with band energies, 3 runs (6 atoms, 5×5×5 k-mesh): from 5 s (bands at 12 k-points) to 10 s (bands at 47 k-points) on 4 vCPUs (Intel Xeon), summing to 20 s.", "PBE0 single point (6 atoms, 4×4×4 k-mesh): 3 s on 16 vCPUs (AMD EPYC).", "Together these used 7.8 vCPU-minutes."]}}